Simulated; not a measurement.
{"formula": "RbSrCrO4", "space_group": "P2_1/m", "property": "magnetic ground state among collinear orders", "method": {"name": "r²SCAN+U (U = 1 eV on Cr)", "program": "dft", "known_error": "On oxides and halides with a U in our tests, it told rightly whether a magnet has a net moment or is an antiferromagnet in 158 of 184, missed measured ordered moments by 0.3 μB on average, and gave an order to 10 of 11 that really have none. Its competing phases and elements may have used any of our builds. Put on one zero, their energies agreed within 0.13 meV per atom in nine of ten, but about one magnetic run in fifty ended in another state."}, "notes": ["The moments are spins alone, and a site's is that within a sphere whose radius is about 0.4 of its atom's shortest bond."], "caution": "Some of these results are doubtful; see the notes after them.", "values": {"magnetic_order": "ferromagnetic", "kind_of_order_is_decided_in_this_method": false, "net_moment_μB_per_formula_unit": 1.0, "magnetisation_T": 0.091, "site_moments_μB": {"Cr": 0.76}, "list_of_orders": [{"order": "parallel spins", "energy_meV_per_magnetic_atom": 0}, {"order": "spins opposed in none of the Cr–Cr pairs at 4.65 Å, none at 5.27 Å, all at 5.66 Å and none at 6.03 Å", "energy_meV_per_magnetic_atom": 0.0}, {"order": "spins opposed in none of the Cr–Cr pairs at 4.65 Å, all at 5.27 Å, all at 5.66 Å and all at 6.03 Å", "energy_meV_per_magnetic_atom": 0.1}, {"order": "spins opposed in none of the Cr–Cr pairs at 4.65 Å, all at 5.27 Å, none at 5.66 Å and all at 6.03 Å", "energy_meV_per_magnetic_atom": 0.1}, {"order": "spins opposed in all of the Cr–Cr pairs at 4.65 Å, none at 5.27 Å, all at 5.66 Å and all at 6.03 Å", "energy_meV_per_magnetic_atom": 0.9}]}, "structure": {"cell": {"a": 6.034, "b": 5.799, "c": 7.596, "beta": 106.41}, "sites": [["Rb", "2e", 0.2031, 0.25, 0.4312], ["Sr", "2e", 0.2736, 0.25, 0.9491], ["Cr", "2e", 0.7285, 0.25, 0.8193], ["O", "2e", 0.9015, 0.25, 0.0394], ["O", "2e", 0.912, 0.25, 0.6868], ["O", "4f", 0.4536, 0.5204, 0.2072]], "relaxed_in": "r²SCAN+U (U = 1 eV on Cr)", "starting_structure": "a calculated one from the Alexandria database"}, "ground_state": {"method": "r²SCAN+U", "program": "dft", "energy_above_hull_meV_per_atom": 56}, "notes_on_the_results": {"notes": ["By their coarse meshes of k-points, the list's energies can be several meV off.", "The lowest orders that were compared lie within 1 meV per magnetic atom of each other, so in this method the crystal would order only below about 10 K, if at all, unless other pairs of spins couple more strongly.", "The magnetic order is undecided, since the lowest states are too close to rank with confidence. One of them has opposed spins and no net moment, and the values are for another.", "This is the lowest state found from 11 collinear starts. The list's distances and energies, per Cr, are from rougher runs with fewer k-points, on the structure relaxed from parallel spins. With the full k-points, and relaxed only where that promised a gain, the best other state lies within 0.1 meV per Cr of it. In the rougher runs, an opposed order at +0.2 meV per Cr has a gap in r²SCAN+U that is 0.22 eV wider than parallel spins'. The list leaves out further states, from +0.2 up.", "The electrons with a U may settle in several states, and this is the lowest that a search found in this cell.", "In our tests on oxides of tetravalent or pentavalent Cr, so narrow a gap in r²SCAN with a U was typically a quarter of HSE06's. So it may be several times too narrow, though the only one that we could set against measurement was too wide."]}}